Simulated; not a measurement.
{"formula": "RhSnTe", "space_group": "P2_1/c", "property": "Seebeck coefficient against doping and temperature", "of": {"carriers": "holes"}, "method": {"name": "Boltzmann equation at a constant relaxation time, on r²SCAN's bands with spin–orbit coupling", "program": "The DFT code and BoltzTraP2 26.3.1", "known_error": "In our tests on 18 doped crystals with gaps under 1 eV in r²SCAN, it missed 76 measured coefficients by 24 μV/K in the median, and nine in ten by under 100."}, "notes": ["BoltzTraP2 interpolated the bands from 622 k-points that symmetry leaves distinct, and misses further points near the edges by about 3 meV.", "The undoped values hang on the gap, and the coefficient above all on the assumption that electrons and holes have the same relaxation time.", "Each mass is that of one parabolic band with as many holes and the same conductivity or Seebeck coefficient. Those are of the holes alone, and count the undoped crystal's own among them.", "The values without an axis are for grains of all orientations side by side. In so low a symmetry the axes are the conductivity's principal ones, which are found anew at each doping and temperature.", "While one sign of carrier conducts, the coefficient depends on how the relaxation time changes with energy, and not on its length. The second set of values has scattering in proportion to the density of states, which in doped crystals missed measurements by more, nearly always falling short, and sometimes had the wrong sign.", "Doping only moves the Fermi level in the static crystal's bands, which is crude at 10²¹ per cm³. Phonon drag and polarons are left out, and whether the crystal can be so doped or so heated isn't calculated."], "caution": "Some of these results are doubtful; see the notes after them.", "structure": {"cell": {"a": 6.723, "b": 6.642, "c": 6.815, "beta": 116.92}, "sites": [["Rh", "4e", 0.234, 0.0024, 0.2162], ["Sn", "4e", 0.1506, 0.6517, 0.3344], ["Te", "4e", 0.3441, 0.1283, 0.6316]], "relaxed_in": "r²SCAN", "starting_structure": "a calculated one from the Open Quantum Materials Database"}, "values": {"net_doping_per_cm3": [1e+18, 1e+19, 1e+20, 1e+21], "seebeck_coefficient_microvolt_per_K": {"300 K": [395, 229, 122, 51], "600 K": [74, 275, 218, 92], "900 K": [24, 75, 240, 124]}, "seebeck_coefficient_with_scattering_by_density_of_states_microvolt_per_K": {"300 K": [300, 126, 24, 8], "600 K": [61, 161, 83, 22], "900 K": [28, 52, 113, 39]}, "seebeck_coefficient_by_axis_microvolt_per_K": {"best conducting": {"300 K": [378, 202, 85, 53], "600 K": [119, 256, 169, 96], "900 K": [63, 116, 270, 129]}, "second": {"300 K": [400, 242, 165, 52], "600 K": [84, 317, 258, 92], "900 K": [26, 72, 205, 124]}, "third": {"300 K": [461, 314, 140, 47], "600 K": [0, 258, 238, 84], "900 K": [-25, 30, 240, 117]}}, "conductivity_over_relaxation_time_1e18_per_ohm_m_s": {"300 K": [0.093, 0.87, 7.2, 53], "600 K": [0.58, 0.9, 6.4, 48], "900 K": [2.7, 2.8, 6.0, 42]}, "conductivity_over_relaxation_time_by_axis_1e18_per_ohm_m_s": {"best conducting": {"300 K": [0.18, 1.6, 10, 73], "600 K": [0.7, 1.2, 7.4, 64], "900 K": [2.9, 3.0, 6.9, 56]}, "second": {"300 K": [0.057, 0.55, 6.5, 49], "600 K": [0.53, 0.82, 6.7, 43], "900 K": [2.8, 2.9, 6.0, 37]}, "third": {"300 K": [0.041, 0.44, 5.1, 38], "600 K": [0.49, 0.69, 5.0, 36], "900 K": [2.5, 2.5, 5.0, 33]}}, "undoped_seebeck_coefficient_microvolt_per_K": {"300 K": 72, "600 K": 33, "900 K": 18}, "undoped_seebeck_coefficient_with_scattering_by_density_of_states_microvolt_per_K": {"300 K": 89, "600 K": 38, "900 K": 26}, "undoped_seebeck_coefficient_by_axis_microvolt_per_K": {"best conducting": {"300 K": 229, "600 K": 82, "900 K": 57}, "second": {"300 K": -66, "600 K": 41, "900 K": 20}, "third": {"300 K": -124, "600 K": -44, "900 K": -31}}, "undoped_conductivity_over_relaxation_time_1e18_per_ohm_m_s": {"300 K": 0.018, "600 K": 0.57, "900 K": 2.7}, "undoped_conductivity_over_relaxation_time_by_axis_1e18_per_ohm_m_s": {"best conducting": {"300 K": 0.028, "600 K": 0.68, "900 K": 2.9}, "second": {"300 K": 0.014, "600 K": 0.53, "900 K": 2.7}, "third": {"300 K": 0.013, "600 K": 0.5, "900 K": 2.5}}, "undoped_carriers_of_each_sign_per_cm3": {"300 K": 1.1e+17, "600 K": 4.4e+18, "900 K": 2.6e+19}, "fermi_level_below_the_valence_band_top_eV": {"300 K": [-0.05, 0.02, 0.12, 0.29], "600 K": [-0.1, -0.05, 0.07, 0.27], "900 K": [-0.1, -0.09, 0.01, 0.24]}, "conductivity_mass_in_electron_masses": {"300 K": [0.31, 0.32, 0.39, 0.53], "600 K": [0.4, 0.41, 0.44, 0.59], "900 K": [0.51, 0.51, 0.53, 0.67]}, "seebeck_mass_in_electron_masses": {"300 K": [0.51, 0.57, 0.99, 1.7], "600 K": [0.98, 1.0, 1.2, 1.6], "900 K": [1.3, 1.3, 1.4, 1.6]}, "highest_power_factor_over_relaxation_time_1e10_W_per_m_K2_s": {"300 K": 17, "600 K": 45, "900 K": 68}, "doping_at_that_power_factor_per_cm3": {"300 K": 5e+20, "600 K": 5e+20, "900 K": 7e+20}, "seebeck_coefficient_at_that_power_factor_microvolt_per_K": {"300 K": 74, "600 K": 125, "900 K": 151}, "with_a_coefficient_of_at_least_100_microvolt_per_K": {"highest_power_factor_over_relaxation_time_1e10_W_per_m_K2_s": {"300 K": 13}, "doping_at_that_power_factor_per_cm3": {"300 K": 2e+20}, "seebeck_coefficient_at_that_power_factor_microvolt_per_K": {"300 K": 101}}, "gap_of_these_bands_eV": 0.22}, "ground_state": {"method": "r²SCAN", "program": "dft", "energy_above_hull_meV_per_atom": 0, "magnetic_order": "none"}, "notes_on_the_results": {"notes": ["The undoped crystal's own electrons and holes change the coefficient by 10 μV/K or more up to 10¹⁸ per cm³ at 300 K, up to 10¹⁹ at 600 K and up to 10²⁰ at 900 K, and the second set's often at heavier doping and lower temperature too. Those values hang on the gap, and on giving electrons and holes the same relaxation time. r²SCAN usually makes a gap too narrow. HSE06 gives these bands a gap of 0.49 eV.", "The bands have a gap of 0.22 eV, against a gap of 0.24 eV without spin–orbit coupling.", "Within 0.3 eV of their top, the valence bands have maxima at the zone-boundary point k = (0.5, 0, 0) (one valley), at a point near k = (0.13, 0, 0.33) (2 valleys, 0.08 eV lower), at a point near k = (0.22, 0.42, −0.58) (4 valleys, 0.20 eV lower) and at the zone-boundary point k = (0, 0.5, 0.5) (one valley, 0.26 eV lower). Here k is in the reciprocal axes of the conventional cell. Valleys with a barrier of under 15 meV between them count as one.", "The highest power factor is sought among the dopings of 10¹⁷ to 10²¹ per cm³ that give the coefficient the carriers' own sign, and leave the Fermi level within 0.5 eV of the gap. At 300 K its coefficient is under 100 μV/K in size, so the carriers' own conduction of heat would leave a poor thermoelectric.", "The remaining notes are on the crystal's structure and ground state.", "Learned potentials relaxed some other structures of this formula and put them higher, and DFT didn't calculate them, so one may still be lower.", "In r²SCAN, a gap as narrow as this crystal's is often half the real one, or less."]}, "run_times": {"this_property": ["r²SCAN+SOC single point with band energies, 6 runs (12 atoms, 72 k-points): from 30 s (bands at 52 k-points) to 2.6 min (bands at 145 k-points) on 16 vCPUs, summing to 7.1 min.", "BoltzTraP2, band interpolation and Boltzmann transport (12 atoms, 10 bands, 622 irreducible k-points): 19 s on 4 vCPUs (Intel Xeon).", "BoltzTraP2, band interpolation and search for valleys (12 atoms, 10 bands, 622 irreducible k-points): 17 s on 4 vCPUs (Intel Xeon).", "Together these used 1.9 vCPU-hours."]}}